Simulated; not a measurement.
{"formula": "LaTaO4", "space_group": "Cmc2_1", "property": "point defect", "of": {"defect": "Ti on Ta's site"}, "method": {"name": "HSE06 supercell at one k-point, with the atoms relaxed from where r²SCAN left them after a search in PBEsol, and corrected for its size, with r²SCAN's changes of energy in a larger supercell of 120 atoms", "program": "VASP 6.6.1, with our DFT code for the band gap and the permittivities, and pydefect 0.10.1 for the correction", "known_error": "Only two deep acceptors' levels were checked, which were 0.06 and 0.13 eV deeper than measured; those tests had no larger supercell and no relaxation in the hybrid."}, "notes": ["Charges from +3 to −2 were calculated, in a supercell of 60 atoms whose images lie 9.5 Å apart. There, at one mean-value k-point, away from Γ, VASP relaxed 37 defect structures with PBEsol, and then, with r²SCAN, the best at each charge that the defect held. A relaxation stops, often at its first step in the second functional, once it is predicted to gain under 4 meV more in the first or 8 meV in the second, and that gain is counted. One that runs out of steps may have up to 50 meV left. The size correction (after Kumagai and Oba) uses a static permittivity of 27 to 67 by axis.", "Where Ti has a partly filled d or f shell, its levels are less sure, since its starting structures and spins are r²SCAN's, and a hybrid too can misplace such a shell.", "In such a compound of Ta, HSE06's gap may be too wide as well as too narrow, and the levels' depths err with it.", "The remaining notes are on the crystal's structure and ground state.", "In a wide-gap oxide of Ti, V, Nb, Ta, Mo or W, the gap in r²SCAN is typically 0 to 15% below the measured edge of absorption, by our tests."], "caution": "Some of these results are doubtful; see the notes after them.", "structure": {"cell": {"a": 3.952, "b": 14.707, "c": 5.649}, "sites": [["La", "4a", 0, 0.1712, 0], ["Ta", "4a", 0, 0.4148, 0.0473], ["O", "4a", 0, 0.0865, 0.5801], ["O", "4a", 0, 0.301, 0.2536], ["O", "4a", 0, 0.3367, 0.7804], ["O", "4a", 0, 0.4692, 0.3901]], "relaxed_in": "r²SCAN", "starting_structure": "a measured one from the Crystallography Open Database"}, "values": {"host_band_gap_eV": 4.96, "stable_charges": [3, 1, -1, -2], "transition_levels": [{"charges": "+3/+1", "above_valence_band_eV": 1.03, "below_conduction_band_eV": 3.93}, {"charges": "+1/-1", "above_valence_band_eV": 1.36, "below_conduction_band_eV": 3.6}, {"charges": "-1/-2", "above_valence_band_eV": 4.41, "below_conduction_band_eV": 0.55}]}, "ground_state": {"method": "r²SCAN", "program": "our DFT code", "energy_above_hull_meV_per_atom": 0, "magnetic_order": "none"}, "notes_on_the_results": {"notes": ["The perfect crystal gains by a distortion that a defect or a carrier set off in another calculation, so it is probably unstable at 0 K, and these numbers are for the undistorted form.", "VASP then relaxed the perfect cell and seven of the defect's structures in HSE06, on the same lattice. The perfect cell's atoms moved by up to 0.02 Å, which gained 0.05 eV, and the defect's structures were given the same moves beforehand. The valence-band top is the perfect cell's highest level, moved by r²SCAN's step from its k-point to the true top. The gap of 4.96 eV is HSE06's by our DFT code on r²SCAN's structure, plus the 0.05 eV by which relaxing widened it at the cell's k-point. These values leave out spin–orbit coupling, which narrows the ground state's gap by 0.05 eV.", "With r²SCAN, VASP also relaxed the states that are stable or nearly so in a larger supercell, of 120 atoms whose images lie 12.3 Å apart, and corrected them likewise. That changed their energies by −0.23 eV at +3, +0.13 eV at +2, −0.10 eV at +1, +0.01 eV at 0, −0.02 eV at −1 and +0.03 eV at −2. HSE06 wasn't run in that cell, and its energies at those charges are given the same changes.", "As the Fermi level rises through the gap, the defect's charge goes from +3 to +1, then −1, then −2. (+3/+1) lies 1.03 eV above the valence-band top and 3.93 eV below the conduction-band bottom. It takes more than one electron at once (negative U), and there the charge +2 lies 0.27 eV higher. (+1/−1) lies 1.36 eV above the valence-band top and 3.60 eV below the conduction-band bottom. It takes more than one electron at once (negative U), and there the charge 0 lies 0.57 eV higher. (−1/−2) lies 4.41 eV above the valence-band top and 0.55 eV below the conduction-band bottom.", "Counting from the valence-band top, the study from r²SCAN's energies, in HSE06's gap of 4.91 eV on r²SCAN's structure, has (+3/+1) at 0.93 eV; (+1/−1) at 1.25 eV; (−1/−2) at 4.49 eV. Not all of that study's levels are settled.", "At a charge of −1, it has 6 O at 1.83 to 2.14 Å, where Ta had 6 O at 1.89 to 2.09 Å. At a charge of −2, with one unpaired electron and 84% of the atoms' spin on one Ti, it has 6 O at 1.91 to 2.13 Å, where Ta had 6 O at 1.89 to 2.09 Å. At a charge of +1, it has 6 O at 1.80 to 2.02 Å, where Ta had 6 O at 1.89 to 2.09 Å, and lies 0.4 Å off the site, and 2 O atoms have moved 0.7 to 0.8 Å off their sites. At a charge of +3, it has 6 O at 1.78 to 2.15 Å, where Ta had 6 O at 1.89 to 2.09 Å, and lies 0.6 Å off the site, and one O atom has moved 1.7 Å off its site.", "The defect's own relaxation in HSE06 gained 0.07 eV at +3, 0.13 eV at +2, 0.02 eV at +1, 0.03 eV at 0, 0.01 eV at −1 and 0.19 eV at −2.", "This Ti has no valence electron left to give once the defect's charge is −1, so at +1 and +3 the further holes are on the host's atoms, some of which may have formed a new bond. Only the nearest neighbours are listed, so longer bonds may be left out.", "Another form of this crystal is 5 meV per atom lower, so this one may be unstable to a distortion that this supercell can't hold."]}, "run_times": {"this_property": ["Our DFT code, HSE06 single point with band energies (12 atoms, 36 k-points, bands at 6 k-points): 65 s on 16 vCPUs (AMD EPYC).", "Our DFT code, r²SCAN single point with band energies (12 atoms, 135 k-points, bands at 4 k-points): 10 s on 4 vCPUs (AMD EPYC).", "Our DFT code, r²SCAN DFPT Γ-point phonons, permittivity and Born charges with their ground state (12 atoms, 48 k-points, further k-points of its own for the field's response): 23 s on 16 vCPUs (AMD EPYC).", "pydefect, finite-size charge corrections, 59 runs: 2 to 5 s each on 4 vCPUs, summing to 2.6 min.", "Its runs, timed or not, include those on the perfect crystal, and the semilocal search for the defect's structures."]}}